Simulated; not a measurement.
{"formula": "K4Na2Si6O15", "space_group": "C2/c", "property": "point defect", "of": {"defect": "Fe on Na's site"}, "method": {"name": "r²SCAN supercell at one k-point, searched from several starting structures in PBEsol, corrected for its size, and set against HSE06's band edges", "program": "VASP 6.6.1, with our DFT code for the band edges and the permittivity, and pydefect 0.10.1 for the correction", "known_error": "Twenty-nine levels of Ti to Cu, nearly all in tetrahedral semiconductors, were 0.2 eV from measured ones on average, but both in gaps of over 3.5 eV were 0.8 too high; formation energies were 0.5 eV off for Schottky and Frenkel pairs, nearly all in halides, and a like calculation of neutral oxygen vacancies was 0.8 eV off."}, "notes": ["Charges from +3 to −1 were calculated, in a supercell of 108 atoms whose images lie 10.5 Å apart. There, at one mean-value k-point, away from Γ, VASP relaxed 27 defect structures with PBEsol, and then, with r²SCAN, the best at each charge that the defect held. A relaxation stops, often at its first step in the second functional, once it is predicted to gain under 4 meV more in the first or 8 meV in the second, and that gain is counted. One that runs out of steps may have up to 50 meV left. The size correction (after Kumagai and Oba) uses a static permittivity of 5.1 to 6.9 by axis.", "Only the nearest neighbours are listed, so longer bonds may be left out.", "The remaining notes are on the crystal's structure and ground state.", "The gap in r²SCAN is typically 20 to 30% too narrow, by our tests."], "caution": "Some of these results are doubtful; see the notes after them.", "structure": {"cell": {"a": 19.759, "b": 7.329, "c": 12.685, "beta": 117.91}, "sites": [["K", "8f", 0.0634, 0.1257, 0.1686], ["K", "8f", 0.2479, 0.3167, 0.1634], ["Na", "8f", 0.0813, 0.4121, 0.5904], ["Si", "8f", 0.0665, 0.2463, 0.887], ["Si", "8f", 0.1507, 0.1076, 0.5007], ["Si", "8f", 0.1746, 0.4531, 0.3856], ["O", "4e", 0, 0.7249, 0.25], ["O", "8f", 0.0422, 0.3157, 0.9815], ["O", "8f", 0.0867, 0.0254, 0.8961], ["O", "8f", 0.1321, 0.3089, 0.435], ["O", "8f", 0.1441, 0.1144, 0.6194], ["O", "8f", 0.1457, 0.3434, 0.9021], ["O", "8f", 0.1596, 0.4164, 0.2545], ["O", "8f", 0.234, 0.04, 0.5144]], "relaxed_in": "r²SCAN", "starting_structure": "a measured one from the Crystallography Open Database"}, "values": {"stable_charges": null, "transition_levels": null, "formation_energy_with_fermi_level_at_valence_band_top_eV": null, "formation_energy_with_fermi_level_in_mid_gap_eV": null}, "ground_state": {"method": "r²SCAN", "program": "our DFT code", "energy_above_hull_meV_per_atom": 4, "magnetic_order": "none"}, "notes_on_the_results": {"notes": ["The band edges are HSE06's, by our DFT code, 6.0 eV apart. Aligned by the mean electrostatic potential, HSE06's valence-band top lies 0.82 eV below r²SCAN's, and its conduction-band bottom 0.27 eV above r²SCAN's, whose gap is 4.90 eV with the supercell's settings. Unless it is said below, a deep level stays put while those edges move, so its depth changes by that edge's shift.", "The defect's levels aren't settled, since at a charge of +3 a run didn't finish or didn't settle, and at a charge of +2 and +1 the whole cell rearranged. Started from the same rearrangement, the perfect supercell gains nothing that matters in PBEsol, so the rearrangement is the defect's own, and reaches too far for this cell.", "The study goes on without counting those runs of the defect, so none of the numbers below is settled. That leaves no calculated state at a charge of +3 and +2, though one there may be stable. It may lie far lower, so any formation energy below may be far too high, and any charge beyond those that were calculated is a guess. As the Fermi level rises through the gap, the defect's charge goes from +1 to 0. (+1/0) lies 5.27 eV above the valence-band top and 0.72 eV below the conduction-band bottom.", "At a charge of +1, with four unpaired electrons and 94% of the atoms' spin on one Fe, it has 4 O at 2.01 Å, where Na had 5 O at 2.28 to 2.70 Å (of which 1 O is now 3.31 Å away). At a charge of 0, with three unpaired electrons and 94% of the atoms' spin on one Fe, it has 4 O at 2.08 to 2.13 Å, where Na had 5 O at 2.28 to 2.70 Å (of which 1 O is now 3.33 Å away).", "Formation energy, not settled: −0.17 eV with the Fermi level in mid-gap (−3.16 eV at the valence-band top and 2.11 eV at the conduction-band bottom), under the conditions of growth that favour the defect most, with chemical potentials, counted from the elements at 0 K, of 0.00 eV for Fe and −1.76 eV for Na, in equilibrium with elemental Fe, solid KNaSi₂O₅ from the Materials Project, solid K₂Si₂O₅ (structure by analogy), solid K₂Si₄O₉ from the Materials Project and solid KFeSi₃O₈ (structure by analogy). Where the energy is below zero, the defect would form until it had moved the Fermi level. These energies put the crystal 4 meV per atom above its competing phases of other formulas, which is within the functional's error, so it is taken as level with them, which narrows the chemical potentials' range or fixes them.", "At a charge of 0 the defect can capture a hole from the valence-band top, which frees 5.27 eV. Its luminescence isn't settled, since its levels aren't, so these numbers are only for information. The atoms then move, by 2.0 amu^½ Å in mass-weighted distance, and give 0.74 eV to phonons, so the emission peaks at 4.52 eV. Of that relaxation, 0.38 eV is the correction for the cell's size, mostly for the ions' polarisation beyond it. The motion and its forces are only those within the cell. By the forces that set off that motion, the phonons' mean energy is 76 meV, and so the Huang–Rhys factor is 9.8. That makes the band 0.56 eV wide at half its height in the cold, and 0.59 eV at 300 K. The two states' parabolas cross 6.9 eV up, which is the classical barrier to capture without light. Any error in HSE06's gap passes into these energies.", "At a charge of +3, +2, +1, 0 and −1 at least one starting structure didn't settle, or rearranged the whole cell, and is left out. Where Fe has a partly filled d or f shell, its levels are less sure, since r²SCAN misplaces such a shell.", "These further numbers aren't settled. A state at a charge of +2 isn't counted, since the whole cell rearranged. If it is counted, then by r²SCAN's own states, at +2, +1, 0 and −1, (+2/+1) lies 0.90 eV above the valence-band top."]}, "run_times": {"this_property": ["Our DFT code, r²SCAN single point (54 atoms, 16 k-points): 23 s on 4 vCPUs (AMD EPYC).", "Our DFT code, HSE06 single point with band energies (54 atoms, 12 k-points, bands at 2 k-points): 6.3 min on 32 vCPUs (Intel Xeon).", "Our DFT code, r²SCAN single point with band energies (54 atoms, 30 k-points, bands at 4 k-points): 27 s on 4 vCPUs (Intel Xeon 6975P-C).", "Our DFT code, r²SCAN DFPT Γ-point phonons, permittivity and Born charges with their ground state (54 atoms, 16 k-points, further k-points of its own for the field's response): 2.1 min on 16 vCPUs (AMD EPYC).", "pydefect, finite-size charge corrections, 18 runs: 2 to 3 s each on 4 vCPUs (AMD EPYC), summing to 44 s.", "Its runs, timed or not, include those on the perfect crystal, and any on an element, but not those behind its hull of competing phases."]}}